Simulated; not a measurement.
{"formula": "Li2VO2(PO4)", "space_group": "Pna2_1", "property": "Seebeck coefficient against doping and temperature", "of": {"carriers": "electrons"}, "method": {"name": "Boltzmann equation at a constant relaxation time, on HSE06's bands with spin–orbit coupling, as our own script fitted them to its levels and r²SCAN's", "program": "The DFT code and BoltzTraP2 26.3.1", "known_error": "In our only tests with gaps over 1 eV in r²SCAN, on three oxides and TiCoSb, whose gaps reach 2.2 eV, it fell short of all 14 measured coefficients, typically by a third. Our checks add no k-points between the lines that a note describes, so a value can occasionally be off by several times what they show, above all where many bands cross near an edge, as in a supercell."}, "notes": ["Each mass is that of one parabolic band with as many electrons and the same conductivity or Seebeck coefficient.", "The values without an axis are for grains of all orientations side by side.", "While one sign of carrier conducts, the coefficient depends on how the relaxation time changes with energy, and not on its length. The second set of values has scattering in proportion to the density of states, which in doped crystals missed measurements by more, nearly always falling short, and sometimes had the wrong sign.", "Doping only moves the Fermi level in the static crystal's bands, which is crude at 10²¹ per cm³. Phonon drag and polarons are left out, and whether the crystal can be so doped or so heated isn't calculated.", "The remaining notes are on the crystal's structure and ground state.", "In a chromate or an alkali metal's vanadate, the gap in r²SCAN can be too wide, as four were by 15 to 23% in our tests."], "caution": "Some of these results are doubtful; see the notes after them.", "values": {"net_doping_per_cm3": [1e+18, 1e+19, 1e+20, 1e+21], "seebeck_coefficient_microvolt_per_K": {"300 K": [-747, -549, -350, -151], "600 K": [-795, -596, -398, -198], "900 K": [-824, -625, -427, -227]}, "seebeck_coefficient_with_scattering_by_density_of_states_microvolt_per_K": {"300 K": [-725, -526, -328, -131], "600 K": [-777, -578, -380, -180], "900 K": [-809, -611, -412, -213]}, "seebeck_coefficient_by_axis_microvolt_per_K": {"a": {"300 K": [null, null, null, null], "600 K": [null, null, null, null], "900 K": [null, null, null, null]}, "b": {"300 K": [-760, -562, -364, -164], "600 K": [-798, -599, -400, -198], "900 K": [-824, -625, -427, -226]}, "c": {"300 K": [-736, -538, -339, -139], "600 K": [-794, -596, -397, -199], "900 K": [-825, -627, -428, -230]}}, "conductivity_over_relaxation_time_1e18_per_ohm_m_s": {"300 K": [0.003, 0.03, 0.29, 2.6], "600 K": [0.0018, 0.018, 0.18, 1.6], "900 K": [0.0012, 0.012, 0.12, 1.1]}, "conductivity_over_relaxation_time_by_axis_1e18_per_ohm_m_s": {"a": {"300 K": [null, null, null, null], "600 K": [null, null, null, null], "900 K": [null, null, null, null]}, "b": {"300 K": [0.004, 0.04, 0.4, 3.8], "600 K": [0.0026, 0.026, 0.26, 2.4], "900 K": [0.0017, 0.017, 0.17, 1.6]}, "c": {"300 K": [0.0042, 0.042, 0.41, 3.5], "600 K": [0.0024, 0.024, 0.24, 2.1], "900 K": [0.0016, 0.016, 0.16, 1.4]}}, "fermi_level_above_the_conduction_band_bottom_eV": {"300 K": [-0.17, -0.12, -0.05, 0.01], "600 K": [-0.4, -0.28, -0.16, -0.04], "900 K": [-0.65, -0.47, -0.29, -0.1]}, "conductivity_mass_in_electron_masses": {"300 K": [9.5, 9.5, 9.7, 11], "600 K": [16, 16, 16, 18], "900 K": [24, 24, 24, 26]}, "seebeck_mass_in_electron_masses": {"300 K": [7.1, 7.1, 7.0, 6.2], "600 K": [5.2, 5.2, 5.1, 4.7], "900 K": [4.3, 4.3, 4.3, 4.0]}, "highest_power_factor_over_relaxation_time_1e10_W_per_m_K2_s": {"300 K": 6.3, "600 K": 6.2, "900 K": 5.6}, "doping_at_that_power_factor_per_cm3": {"300 K": 7e+20, "600 K": 1e+21, "900 K": 1e+21}, "seebeck_coefficient_at_that_power_factor_microvolt_per_K": {"300 K": -188, "600 K": -198, "900 K": -227}, "gap_of_these_bands_eV": 4.87}, "structure": {"cell": {"a": 10.295, "b": 4.63, "c": 8.52}, "sites": [["Li", "4a", 0.0885, 0.0262, 0], ["Li", "4a", 0.1317, 0.5343, 0.2976], ["V", "4a", 0.1094, 0.481, 0.6792], ["P", "4a", 0.2181, 0.0827, 0.4809], ["O", "4a", 0.0121, 0.2992, 0.1501], ["O", "4a", 0.0489, 0.2564, 0.8064], ["O", "4a", 0.0817, 0.232, 0.4894], ["O", "4a", 0.2125, 0.7361, 0.1182], ["O", "4a", 0.215, 0.757, 0.49], ["O", "4a", 0.221, 0.6876, 0.8236]], "relaxed_in": "r²SCAN", "starting_structure": "a calculated one from the Materials Project"}, "ground_state": {"method": "r²SCAN", "program": "dft", "energy_above_hull_meV_per_atom": 4, "magnetic_order": "none"}, "notes_on_the_results": {"notes": ["The electrons are so heavy that they may hop rather than move in bands, which the calculation assumes.", "The bands are r²SCAN's, corrected by a fit to HSE06's own levels at 36 k-points. Near the edges the fit misses a point that is left out of it by about 2 meV, on average.", "The bands have a gap of 4.87 eV.", "Within 0.3 eV of their bottom, the conduction bands have minima at the zone-boundary point k = (0, 0.5, 0) (one valley, shared by 2 bands), at the zone-boundary point k = (0, 0.5, 0.5) (one valley, 0.13 eV higher), at the zone-boundary point k = (0, 0.5, 0.5) (one valley, 0.15 eV higher), at Γ (one valley, 0.26 eV higher) and further off at other points. Here k is in the reciprocal axes of the conventional cell. Valleys with a barrier of under 15 meV between them count as one. Where two bands cross, the interpolation can make the crossing look like a valley.", "The sums count the calculated bands' states within 1.2 eV of the band edges, with BoltzTraP2's limit on the Fermi function's argument (fd._FD_XMAX) set to 60. For the second set, our script finds the mean squared velocity at each energy in bins of 0.005 meV, on up to eight randomly shifted k-meshes.", "BoltzTraP2 interpolated the bands from 140 k-points that symmetry leaves distinct, and misses further points near the edges by about 3 meV. The crystal's lattice planes lie up to 10.3 Å apart, so each k-point near a band edge was put on a line of 12 across the zone, at right angles to those planes. As a check, the sums were repeated with lines of half as many, and with a Fourier series that is smoother from one line to the next, each time with other random shifts. That changes the given tables of Seebeck coefficients and conductivities by 2% or less, with a coefficient's size taken as at least 86 μV/K and at most 500. Any that it changes by over 5%, or doesn't give, is null, as is an axis's coefficient wherever its conductivity is. So is any mass or power factor that rests on one, or itself changes by over 10%, or whose best doping isn't settled.", "The highest power factor is sought among the dopings of 10¹⁷ to 10²¹ per cm³ that give the coefficient the carriers' own sign, and leave the Fermi level within 0.5 eV of the gap. At 600 and 900 K it is still rising at one of those limits."]}, "run_times": {"this_property": ["r²SCAN+SOC single point with band energies, 5 runs (40 atoms, 45 k-points): from 26 s (bands at 4 k-points) to 1.9 min (bands at 26 k-points) on 16 vCPUs (Intel Xeon), summing to 7.0 min.", "Gaussian-process model of a hybrid's correction to the bands, 3 runs: 1 to 2 s each on 4 vCPUs (AMD EPYC), summing to 4 s.", "HSE06+SOC single point with band energies, 4 runs (40 atoms, 8 k-points, light settings): from 2.5 min (bands at 6 k-points) to 8.5 min (bands at 9 k-points) on 32 vCPUs, summing to 22 min.", "r²SCAN+SOC single point with band energies, 2 runs (40 atoms, 45 k-points): 2.3 min (bands at 48 k-points) and 5.8 min (bands at 49 k-points) on 16 vCPUs (Intel Xeon).", "BoltzTraP2, band interpolation and Boltzmann transport, 3 runs (40 atoms, 60 bands): from 68 s to 73 s (both of those: 140 irreducible k-points) on 4 vCPUs (Intel Xeon), summing to 3.5 min.", "BoltzTraP2, band interpolation and search for valleys (40 atoms, 60 bands, 49 irreducible k-points): 3 s on 4 vCPUs (Intel Xeon).", "Together these used 16 vCPU-hours."]}}